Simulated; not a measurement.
{"formula": "La14AlSn", "space_group": "P4/mmm", "property": "relaxed structure and formation energy", "method": {"name": "r²SCAN", "program": "dft", "known_error": "On alloys and other crystals with few anions or none in our tests, it missed measured formation enthalpies by 0.05 eV per atom and volumes by 1.5% on average. Its competing phases and elements may have used any of our builds. Put on one zero, their energies agreed within 0.13 meV per atom in nine of ten, but about one magnetic run in fifty ended in another state."}, "notes": ["A learned potential took the relaxation's first steps, and DFT finished it. No distortion of lower symmetry was looked for, except any that an order of spins or orbitals brings, so the crystal may be unstable against one.", "The values with spin–orbit coupling rest on a further run, with no atom moved and the spins started along c. All the others leave it out.", "The hull is built from a list of measured and predicted phases of these elements, in the same method. Most of those were relaxed by a learned potential and then loosely by DFT, which in a few left the potential's cell as it was.", "The states at the Fermi level are averaged over about 0.1 eV.", "A label such as La1 counts that element's sites, in the structure's order.", "The formation energy is relative to double hcp La, fcc Al and grey Sn.", "Our list of phases has no other structure of this formula, so none was compared.", "r²SCAN puts grey tin, the reference for Sn, about 0.1 eV per atom too far below white tin, the metal (against the real difference in Mehl et al., arXiv:2010.07168). So a metal's formation energy can be about 0.1 eV too high for each Sn atom, as our fit to measured intermetallics also finds, with a wide scatter. That changes its energy above the hull only where elemental Sn is a competing phase."], "caution": "Some of these results are doubtful; see the notes after them.", "values": {"formation_energy_eV_per_atom": -0.176, "energy_above_hull_meV_per_atom": 28, "cohesive_energy_eV_per_atom": 4.04, "band_gap_eV": 0.0, "states_at_fermi_level_per_eV_per_atom": 1.03, "unenhanced_sommerfeld_coefficient_mJ_per_K2_per_mol_of_atoms": 2.42, "density_g_per_cm3": 6.28, "volume_Å3_per_atom": 34.53, "magnetic_order": "antiferromagnetic", "kind_of_order_is_decided_in_this_method": true, "net_moment_μB_per_formula_unit": 0.0, "formation_energy_with_spin_orbit_eV_per_atom": -0.175, "band_gap_with_spin_orbit_eV": 0.0, "states_at_fermi_level_with_spin_orbit_per_eV_per_atom": 1.03, "dimensions_of_bonding": 3, "is_polar": false, "nearest_neighbours_Å": {"La–Al": 3.56, "La–La": 3.58, "La–Sn": 3.6}, "neighbours": {"La1, La2 and La4": "12 La at 3.64 to 3.77 Å [cuboctahedron]", "La3": "8 La at 3.58 Å, 2 Al at 3.64 Å and 2 Sn at 3.64 Å [cuboctahedron]", "La5": "1 Al at 3.56 Å, 10 La at 3.58 to 3.77 Å and 1 Sn at 3.60 Å [cuboctahedron]", "Al": "12 La (8 at 3.56 and 4 at 3.64 Å) [cuboctahedron]", "Sn": "12 La (8 at 3.60 and 4 at 3.64 Å) [cuboctahedron]"}, "energy_above_that_mixture_meV_per_atom": 28}, "structure": {"cell": {"a": 7.279, "c": 10.428}, "sites": [["La", "1a", 0, 0, 0], ["La", "1c", 0.5, 0.5, 0], ["La", "2e", 0, 0.5, 0.5], ["La", "2f", 0, 0.5, 0], ["La", "8r", 0.2474, 0.2474, 0.2616], ["Al", "1b", 0, 0, 0.5], ["Sn", "1d", 0.5, 0.5, 0.5]], "relaxed_in": "r²SCAN", "before_relaxation": {"source": "a calculated one from the Alexandria database", "space_group": "P4/mmm", "cell": {"a": 7.176, "c": 10.511}, "sites": [["La", "1a", 0, 0, 0], ["La", "1c", 0.5, 0.5, 0], ["La", "2e", 0, 0.5, 0.5], ["La", "2f", 0, 0.5, 0], ["La", "8r", 0.2479, 0.2479, 0.2623], ["Al", "1b", 0, 0, 0.5], ["Sn", "1d", 0.5, 0.5, 0.5]]}}, "notes_on_the_results": {"notes": ["Only some starts reach its moments, and DFT often gives such a metal moments that the real one lacks, so this one's may not be real.", "Against the structure on which the magnetic orders were first compared, the lowest one's relaxation strains the crystal by up to 2.1%."]}, "run_times": {"relaxation_and_ground_state": ["The learned potential PET-MAD, first guess at the structure, which DFT may not use (16 atoms): 11 s on 4 vCPUs (AMD EPYC).", "r²SCAN single point, 13 runs (16 atoms): from 19 s (64 k-points, light settings) to 74 s (64 k-points, spin-polarised, light settings) on 4 vCPUs, summing to 13 min.", "r²SCAN single point, 10 runs: from 23 s (16 atoms, 392 k-points) to 3.0 min (32 atoms, 196 k-points, spin-polarised) on 16 vCPUs (AMD EPYC), summing to 8.0 min.", "r²SCAN relaxation, 3 runs: from 13 s (16 atoms, 72 k-points, 5 steps) to 2.0 min (32 atoms, 36 k-points, spin-polarised, 8 steps) on 16 vCPUs (AMD EPYC), summing to 2.6 min.", "r²SCAN single point with band energies (32 atoms, 196 k-points, bands at 42 k-points, spin-polarised): 7.7 min on 16 vCPUs (AMD EPYC).", "r²SCAN single point with density of states (32 atoms, 16 k-points, 128-point k-mesh for the density of states, spin-polarised): 1.7 min on 16 vCPUs (AMD EPYC).", "r²SCAN+SOC single point with density of states (32 atoms, 16 k-points, 128-point k-mesh for the density of states): 8.3 min on 16 vCPUs (AMD EPYC).", "Together these used 8.5 vCPU-hours."]}}